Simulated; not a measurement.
{"formula": "MnNi2CuN", "space_group": "P4/mmm", "property": "magnetic moments under pressure", "method": {"name": "r²SCAN, from cells of slightly less and more volume with the shape and atoms relaxed, at 0 K", "program": "dft", "known_error": "In our tests of r²SCAN on three strongly magnetic metals, the net moment's fall with pressure was within 12% of the measured one in two of them, but three times too small in YFe₂, and in 29 crystals whose d ln m/d ln V was 1 or more, another meta-GGA found no magnetic order in half, and typically differed by a factor of two in the rest."}, "notes": ["The remaining notes are on the crystal's structure and ground state.", "r²SCAN can give a metal moments that are too large, or that the real one lacks, and can choose the wrong order."], "values": {"log_moment_slope_with_log_volume": 0.64, "hydrostatic_bulk_modulus_GPa": 189}, "structure": {"cell": {"a": 3.747, "c": 3.819}, "sites": [["Mn", "1a", 0, 0, 0], ["Ni", "2e", 0, 0.5, 0.5], ["Cu", "1c", 0.5, 0.5, 0], ["N", "1b", 0, 0, 0.5]], "relaxed_in": "r²SCAN", "starting_structure": "a calculated one from the Alexandria database"}, "ground_state": {"method": "r²SCAN", "program": "dft", "energy_above_hull_meV_per_atom": 56, "magnetic_order": "antiferromagnetic"}, "notes_on_the_results": {"notes": ["With 2% less and more volume (steps of 0.02 in ln V), and the shape and atoms relaxed, in the same magnetic order, the pressure changes by +3.96 and −3.61 GPa, which is a bulk modulus of 189 GPa. Each 1% of volume changes a by 0.32% and c by 0.36%.", "The integral of the spin density's size, which is 0.79 μB per atom, changes by −1.30% when squeezed and by +1.26% when stretched, so d ln m/d ln V is 0.64."]}, "run_times": {"this_property": ["r²SCAN relaxation in a fixed cell, 5 runs (10 atoms, 784 k-points, spin-polarised, 1 step): 12 to 19 s each on 16 vCPUs (AMD EPYC), summing to 73 s."]}}